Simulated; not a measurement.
{"formula": "C18H20CuN6O14", "space_group": "P-1", "property": "magnetic ground state among collinear orders", "method": {"name": "r²SCAN+rVV10", "program": "dft", "known_error": "On insulators without a U in our tests, it told rightly whether a magnet has a net moment or is an antiferromagnet in 124 of 135, missed measured ordered moments by 0.4 μB on average, and gave an order to 9 of 22 that really have none. Its competing phases and elements may have used any of our builds. Put on one zero, their energies agreed within 0.13 meV per atom in nine of ten, but about one magnetic run in fifty ended in another state."}, "notes": ["The moments are spins alone, and a site's is that within a sphere whose radius is about 0.4 of its atom's shortest bond.", "A label such as O1 counts that element's sites, in the structure's order.", "Without a U, the gap in r²SCAN+rVV10 of a compound with moments on an open d shell can be several times too narrow."], "caution": "Some of these results are doubtful; see the notes after them.", "structure": {"cell": {"a": 6.748, "b": 7.777, "c": 10.937, "alpha": 77.42, "beta": 86.31, "gamma": 75.26}, "sites": [["Cu", "1a", 0, 0, 0], ["C", "2i", 0.0271, 0.6364, 0.7522], ["C", "2i", 0.1082, 0.0842, 0.7368], ["C", "2i", 0.2708, 0.1688, 0.7654], ["C", "2i", 0.2814, 0.1509, 0.3536], ["C", "2i", 0.3081, 0.1858, 0.8899], ["C", "2i", 0.3889, 0.229, 0.6657], ["C", "2i", 0.475, 0.2676, 0.899], ["C", "2i", 0.4055, 0.6776, 0.2009], ["C", "2i", 0.4506, 0.6958, 0.3185], ["O", "2i", 0.0171, 0.9641, 0.1782], ["O", "2i", 0.099, 0.0635, 0.627], ["O", "2i", 0.2122, 0.1286, 0.9879], ["O", "2i", 0.1907, 0.5683, 0.4109], ["O", "2i", 0.3939, 0.3285, 0.0952], ["O", "2i", 0.3528, 0.6844, 0.5238], ["O", "2i", 0.2868, 0.7261, 0.962], ["N", "2i", 0.0577, 0.2281, 0.3615], ["N", "2i", 0.3248, 0.6457, 0.4235], ["N", "2i", 0.5299, 0.2906, 0.0189], ["H", "2i", -0.0112, 0.1185, 0.3732], ["H", "2i", -0.0328, 0.5174, 0.7593], ["H", "2i", -0.0191, 0.6976, 0.8331], ["H", "2i", 0.0219, 0.2826, 0.4396], ["H", "2i", 0.1931, 0.6003, 0.7431], ["H", "2i", 0.3104, 0.0925, 0.2706], ["H", "2i", 0.3264, 0.0463, 0.4378], ["H", "2i", 0.3617, 0.2576, 0.3458], ["H", "2i", 0.2808, 0.6209, 0.1865], ["H", "2i", 0.3563, 0.2152, 0.5735]], "relaxed_in": "r²SCAN+rVV10", "starting_structure": "a measured one from the Crystallography Open Database"}, "values": {"magnetic_order": "ferromagnetic", "kind_of_order_is_decided_in_this_method": false, "net_moment_μB_per_formula_unit": 1.0, "magnetisation_T": 0.022, "site_moments_μB": {"Cu": 0.68, "O1": 0.05, "O3": 0.06}, "list_of_orders": [{"order": "spins opposed in none of the Cu–Cu pairs at 6.75 Å, all at 7.78 Å and none at 10.94 Å", "energy_meV_per_magnetic_atom": 0.0}, {"order": "spins opposed in none of the Cu–Cu pairs at 6.75 Å, none at 7.78 Å and all at 10.94 Å", "energy_meV_per_magnetic_atom": 0.0}, {"order": "parallel spins", "energy_meV_per_magnetic_atom": 0}, {"order": "spins opposed in none of the Cu–Cu pairs at 6.75 Å, all at 7.78 Å and all at 10.94 Å", "energy_meV_per_magnetic_atom": 0.0}, {"order": "spins opposed in all of the Cu–Cu pairs at 6.75 Å, none at 7.78 Å and all at 10.94 Å", "energy_meV_per_magnetic_atom": 0.1}]}, "ground_state": {"method": "r²SCAN+rVV10", "program": "dft", "energy_above_hull_meV_per_atom": 399}, "notes_on_the_results": {"notes": ["By their coarse meshes of k-points, the list's energies can be several meV off.", "The lowest orders that were compared lie within 1 meV per magnetic atom of each other, so in this method the crystal would order only below about 10 K, if at all, unless other pairs of spins couple more strongly.", "The crystal's relaxation moved far from the starting structure.", "Its volume ends 8% smaller and its cell's b ends 8% shorter than in the measured structure from which it began. The calculation leaves out thermal and zero-point expansion.", "The magnetic order is undecided, since the lowest states are too close to rank with confidence. One of them has opposed spins and no net moment, and the values are for another.", "This is the lowest state found from 13 collinear starts. The list's distances and energies, per Cu, are from rougher runs with fewer k-points, on the structure relaxed from parallel spins. With the full k-points, and relaxed only where that promised a gain, the best other state lies within 0.1 meV per Cu of it. The list leaves out further states, from +0.1 up."]}}